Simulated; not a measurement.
{"formula": "Ba2UTe4", "space_group": "Pbam", "property": "orbital make-up of the electronic states", "method": {"name": "r²SCAN+rVV10, with Löwdin's projections of the states", "program": "our DFT code", "known_error": "In our tests on 61 crystals, our DFT code and VASP agreed within 0.05 eV on a centre and 1 point on a share nine times in ten, but another choice of orbitals often changes a share by 10 to 60% of itself, and typically moves a centre by 0.1 eV, or by 0.3 for an early metal's d and 0.7 for a metal's p."}, "notes": ["Our DFT code projects the states on free atoms' orbitals, made orthogonal by Löwdin's method, and our own script averages over energy, so counts and shares are approximate.", "A shell's centre is the mean energy of the middle 80% of its filled states, over all its element's atoms, and its marks are the means around their 10% and 90% points. Its count includes its share of the bonds, so a formally empty shell has one too.", "Energies are from the valence-band top, and states are counted down to −12 eV, or −17 for Ba 5p, U 6d, Te 5s and Te 5p. A shell may have gaps between its marks, so its centre is a mean and needn't be a level. Weight in a distant band can pull a mark far out, and the centre too.", "In reality the 5f states of U are much changed by spin–orbit coupling and by correlation, which are left out, so their figures are only a rough guide.", "The shares of the highest filled and the lowest empty state are means over any states that are degenerate with them. Those within 0.3 eV can differ, since a flatter band nearby can outweigh that state.", "The rest of the states lies in shells that aren't named, such as most elements' outer s, or in no orbital, as between the atoms. Most metals' empty p shells aren't projected on, so their neighbours' counts and shares take in part of that weight.", "The empty d shell of Ba is projected on for the shares, and not for the counts.", "The d shells of Ba and U are wide enough to take in part of the neighbours' states, so their weight in the filled states can be too high.", "These states are calculated without spin–orbit coupling, which would split Ba 5p and Te 5p.", "The remaining notes are on the crystal's structure and ground state.", "A partly filled 5f shell has several states in r²SCAN, and a calculation can end in one that is up to 0.1 eV per atom above the lowest, with another gap and another ranking of the magnetic orders.", "The ground state's moments on uranium are the spins alone, without the orbital moments that spin–orbit coupling brings. The real moments on uranium, and their order, may be quite different, or they may vanish.", "r²SCAN+rVV10 can choose the wrong magnetic order, or give one to a crystal that really has none."], "caution": "The crystal's structure or ground state is in some doubt; see the notes after the results.", "values": {"filled_shells": {"Ba 5p": {"electrons_per_atom": 6.0, "centre_eV": -13.28, "lower_mark_eV": -13.5, "upper_mark_eV": -12.7}, "U 6d": {"electrons_per_atom": 2.3, "centre_eV": null, "lower_mark_eV": null, "upper_mark_eV": -1.5}, "U 5f": {"electrons_per_atom": 2.9, "centre_eV": -0.71, "lower_mark_eV": -1.6, "upper_mark_eV": -0.2}, "Te 5s": {"electrons_per_atom": 1.8, "centre_eV": -10.23, "lower_mark_eV": -10.9, "upper_mark_eV": -9.9}, "Te 5p": {"electrons_per_atom": 4.9, "centre_eV": -1.89, "lower_mark_eV": -3.0, "upper_mark_eV": -1.0}}, "shares_within_0.3_eV_of_the_valence_band_top_percent": {"U 5f": 73, "Te 5p": 21, "U 6d": 3, "Ba 5d": 2, "the rest": 1}, "shares_within_0.3_eV_of_the_conduction_band_bottom_percent": {"U 5f": 72, "Te 5p": 20, "Ba 5d": 5, "U 6d": 1, "Te 5s": 1, "the rest": 2}, "shares_of_the_highest_filled_state_percent": {"U 5f": 66, "Te 5p": 32, "the rest": 1}, "shares_of_the_lowest_empty_state_percent": {"U 5f": 79, "Te 5p": 12, "Ba 5d": 6, "Te 5s": 1, "U 6d": 1, "the rest": 2}}, "structure": {"cell": {"a": 8.6, "b": 13.606, "c": 4.806}, "sites": [["Ba", "4g", 0.0882, 0.3199, 0], ["U", "2b", 0, 0, 0.5], ["Te", "4g", 0.2225, 0.0532, 0], ["Te", "4h", 0.1302, 0.7954, 0.5]], "relaxed_in": "r²SCAN+rVV10", "starting_structure": "a calculated one from the Alexandria database"}, "ground_state": {"method": "r²SCAN+rVV10", "program": "our DFT code", "energy_above_hull_meV_per_atom": 37, "magnetic_order": "antiferromagnetic"}, "notes_on_the_results": {"notes": ["Part of U 6d lies far down, among the s bands, which pull its lower mark down to −10.3 eV, and can pull its centre too, which comes out at −3.20 eV, so neither is given as a value.", "The highest energy at which Ba 5p holds most of the states is −13.10 eV, and the next band begins 2.05 eV above that.", "The remaining notes are on the crystal's structure and ground state.", "In r²SCAN+rVV10, a gap as narrow as this crystal's is often half the real one, or less."]}, "run_times": {"this_property": ["Our DFT code, r²SCAN+rVV10 single point with density of states, 2 runs (14 atoms, 72 k-points, 336-point k-mesh for the density of states, spin-polarised): 2.7 to 5.2 min each on 16 vCPUs.", "Of these, the runs added for the analysis of the shells (methods run: r²SCAN+rVV10) used 83 vCPU-minutes.", "Of these, the runs added for the analysis of the band edges (methods run: r²SCAN+rVV10) used 43 vCPU-minutes.", "A calculation may also rest on runs that weren't added for it."]}}